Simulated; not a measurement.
{"formula": "MgAu2Ga", "space_group": "P6_3/mmc", "property": "plasma frequency and Fermi velocity", "method": {"name": "r²SCAN", "program": "The DFT code and BoltzTraP2 26.3.1", "known_error": "In our tests on 28 metals, its plasma frequencies missed the measured ones by 13% in the median and were mostly too high, most of all in the magnets Fe and FeSn, at 1.7 and 2.6 times the measured."}, "notes": ["BoltzTraP2 interpolated the bands from 288 irreducible k-points. The sums over the Fermi surface are at 300 K, without spin–orbit coupling. The plasma frequency is Drude's, unscreened. All electrons are taken to have one mean free path λ, which isn't calculated. Correlations that make electrons heavier are left out."], "values": {"plasma_frequency_eV": 6.44, "rms_fermi_velocity_1e5_m_per_s": 11.7, "resistivity_times_mean_free_path_1e-16_ohm_m2": 14.3, "lowest_plasma_frequency_eV": 4.25, "highest_plasma_frequency_eV": 7.3, "resistivity_times_mean_free_path_along_best_axis_1e-16_ohm_m2": 11.5, "resistivity_times_mean_free_path_along_worst_axis_1e-16_ohm_m2": 27.4}, "structure": {"cell": {"a": 4.387, "c": 8.68}, "sites": [["Mg", "2c", "1/3", "2/3", 0.25], ["Au", "4f", "1/3", "2/3", 0.5896], ["Ga", "2a", 0, 0, 0]], "relaxed_in": "r²SCAN", "starting_structure": "a measured one from the Crystallography Open Database"}, "ground_state": {"method": "r²SCAN", "program": "dft", "energy_above_hull_meV_per_atom": 0, "magnetic_order": "none"}, "notes_on_the_results": {"notes": ["The plasma frequency is 7.30 eV in the ab plane and 4.25 along c, with a root mean square of 6.44.", "The resistivity times λ is 11.5 × 10⁻¹⁶ Ω m² in the ab plane and 27.4 along c, with a harmonic mean of 14.3."]}, "run_times": {"this_property": ["r²SCAN single point with band energies, 2 runs (8 atoms, 405 k-points): 9 s (bands at 64 k-points) and 13 s (bands at 135 k-points) on 4 vCPUs (AMD EPYC).", "r²SCAN single point with band energies, 3 runs (8 atoms, 405 k-points): from 7 s (bands at 288 k-points) to 16 s (bands at 320 k-points) on 16 vCPUs, summing to 33 s.", "BoltzTraP2, band interpolation and Boltzmann transport, 3 runs (8 atoms, 6 bands): from 11 s (288 irreducible k-points) to 12 s (135 irreducible k-points) on 4 vCPUs (Intel Xeon), summing to 35 s.", "Together these used 13 vCPU-minutes."]}}